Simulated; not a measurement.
{"formula": "K2TlUCl6", "space_group": "C2/m", "property": "orbital make-up of the electronic states", "method": {"name": "r²SCAN+U (U = 1 eV on uranium), with Löwdin's projections of the states", "program": "dft", "known_error": "We haven't tested it with a U on an f shell, and without a U another choice of orbitals often changes a share by 10 to 60% of itself, and typically moves a centre by 0.1 eV, or by 0.3 for an early metal's d and 0.7 for a metal's p."}, "notes": ["The DFT code projects the states on free atoms' orbitals, made orthogonal by Löwdin's method, and our own script averages over energy, so counts and shares are approximate.", "A shell's centre is the mean energy of the middle 80% of its filled states, over all its element's atoms, and its marks are the means around their 10% and 90% points. Its count includes its share of the bonds, so a formally empty shell has one too.", "Energies are from the valence-band top, and states are counted down to −12 eV, or −17 for K 3p, Tl 6s, Tl 6p, U 6d and Cl 3p. A shell may have gaps between its marks, so its centre is a mean and needn't be a level. Weight in a distant band can pull a mark far out, and the centre too.", "The U lowers the filled states of the shell that it acts on and raises the empty ones, so these figures depend on its size.", "In reality the 5f states of U are much changed by spin–orbit coupling and by correlation, which are left out, so their figures are only a rough guide.", "The shares of the highest filled and the lowest empty state are means over any states that are degenerate with them. Those within 0.3 eV can differ, since a flatter band nearby can outweigh that state.", "The rest of the states lies in shells that aren't named, such as most elements' outer s, or in no orbital, as between the atoms. Most metals' empty p shells aren't projected on, so their neighbours' counts and shares take in part of that weight.", "The d shell of U is wide enough to take in part of the neighbours' states, so its weight in the filled states can be too high.", "These states are calculated without spin–orbit coupling, which would split Tl 6p.", "The remaining notes are on the crystal's structure and ground state.", "The ground state's moments on uranium are the spins alone, without the orbital moments that spin–orbit coupling brings. The real moments on uranium, and their order, may be quite different, or they may vanish.", "In our tests on UO₂, CeO₂ and CeF₃, the gap in r²SCAN+U was about 1 to 3 eV too narrow (against the measured gaps in Chen and Kaltsoyannis, J. Phys. Chem. C 126, 11426, 2022; Lukens et al., Chemical Science, 2023; and Itoh et al., Journal of Luminescence, 2009).", "With spin–orbit coupling a gap in r²SCAN+U is usually too narrow, so it needn't be nearer the real one than the gap without.", "r²SCAN+U can choose the wrong magnetic order, or give one to a crystal that really has none."], "caution": "The crystal's structure or ground state is in some doubt; see the notes after the results.", "structure": {"cell": {"a": 13.419, "b": 7.933, "c": 7.913, "beta": 124.02}, "sites": [["K", "4i", 0.2486, 0, 0.7114], ["Tl", "2a", 0, 0, 0], ["U", "2d", 0, 0.5, 0.5], ["Cl", "4i", 0.2765, 0, 0.1314], ["Cl", "8j", 0.0816, 0.2587, 0.3523]], "relaxed_in": "r²SCAN+U (U = 1 eV on uranium)", "starting_structure": "a calculated one from the Alexandria database"}, "values": {"filled_shells": {"K 3p": {"electrons_per_atom": 6.0, "centre_eV": -14.67, "lower_mark_eV": -14.7, "upper_mark_eV": -14.6}, "Tl 6s": {"electrons_per_atom": 1.9, "centre_eV": -5.28, "lower_mark_eV": -6.6, "upper_mark_eV": -2.7}, "Tl 6p": {"electrons_per_atom": 0.7, "centre_eV": null, "lower_mark_eV": null, "upper_mark_eV": -3.9}, "U 6d": {"electrons_per_atom": 1.7, "centre_eV": null, "lower_mark_eV": null, "upper_mark_eV": -4.1}, "U 5f": {"electrons_per_atom": 3.2, "centre_eV": -0.18, "lower_mark_eV": -2.4, "upper_mark_eV": 0.0}, "Cl 3p": {"electrons_per_atom": 5.5, "centre_eV": -4.14, "lower_mark_eV": -5.0, "upper_mark_eV": -3.5}}, "shares_within_0.3_eV_of_the_valence_band_top_percent": {"U 5f": 95, "Cl 3p": 4, "the rest": 1}, "shares_within_0.3_eV_of_the_conduction_band_bottom_percent": {"U 5f": 51, "Tl 6p": 22, "U 6d": 14, "Cl 3p": 3, "the rest": 10}, "shares_of_the_highest_filled_state_percent": {"U 5f": 91, "Cl 3p": 7, "Tl 6s": 1, "the rest": 1}, "shares_of_the_lowest_empty_state_percent": {"U 6d": 46, "Tl 6p": 42, "Cl 3p": 2, "the rest": 10}, "other_spins_edge_below_the_valence_band_top_eV": 2.59, "other_spins_edge_above_the_conduction_band_bottom_eV": 0.2, "top_and_bottom_have_opposite_spins": false}, "ground_state": {"method": "r²SCAN+U", "program": "dft", "energy_above_hull_meV_per_atom": 63, "magnetic_order": "ferromagnetic", "kind_of_order_is_decided_in_this_method": false}, "notes_on_the_results": {"notes": ["Part of Tl 6p lies far down, among the s bands, which pull its lower mark down to −16.3 eV, and can pull its centre too, which comes out at −6.62 eV, so neither is given as a value.", "Part of U 6d lies far down, among the s bands, which pull its lower mark down to −16.4 eV, and can pull its centre too, which comes out at −6.67 eV, so neither is given as a value.", "The highest energy at which K 3p holds most of the states is −14.54 eV, and the next band begins 2.65 eV above that.", "The remaining notes are on the crystal's structure and ground state.", "The magnetic order is undecided, since the lowest states are too close to rank with confidence. The spins lie 7.8 Å or more apart and hardly couple, so they would be paramagnetic at all but the lowest temperatures.", "The gap depends on the order: in r²SCAN+U and on the same k-points, another state, with opposed spins and no net moment, has a gap that is 0.12 eV wider.", "The electrons with a U may settle in several states, and this is the lowest that a search found in this cell."]}, "run_times": {"this_property": ["r²SCAN+U single point with density of states (10 atoms, 4×4×4 k-mesh, 9×9×9 k-mesh for the density of states, spin-polarised): 37 s on 16 vCPUs (AMD EPYC)."]}}